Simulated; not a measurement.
{"formula": "LaTa3O9", "space_group": "C2/m", "property": "point defect", "of": {"defect": "N on O's site", "site": ["O", "8j", 0.0091, 0.2406, 0.7673]}, "method": {"name": "r²SCAN supercell at one k-point, searched from several starting structures in PBEsol, relaxed in VASP, given its energies by single points in our DFT code, corrected for its size, and set against HSE06's band edges", "program": "VASP 6.6.1 for the supercells' structures, with our DFT code for their energies, our DFT code for the band edges and the permittivity, and pydefect 0.10.1 for the correction", "known_error": "Twenty-four acceptors' levels were 0.26 eV from measured ones on average, and mostly too deep; formation energies were 0.5 eV off for Schottky and Frenkel pairs, nearly all in halides, and a like calculation of neutral oxygen vacancies was 0.8 eV off. All those tests but the oxygen vacancies' had VASP's energies for the supercells, and not our DFT code's. The cells weren't relaxed again in our DFT code, which would usually change the energies only slightly. A capture's relaxation and emission peak are more sensitive to that."}, "notes": ["No charge more positive than +3 was calculated, though it may reach one, so a level may be missing, and the formation energy too high. Only the nearest neighbours are listed, so longer bonds may be left out. In such a compound of Ta, HSE06's gap may be too wide as well as too narrow, and the levels' depths err with it. The edges' error also passes into the formation energies of charged states, and of those with a shallow or localised carrier.", "The remaining notes are on the crystal's structure and ground state.", "The gap in r²SCAN is typically 20 to 30% too narrow, by our tests."], "structure": {"cell": {"a": 16.651, "b": 5.541, "c": 9.689, "beta": 125.02}, "sites": [["La", "4i", 0.1681, 0, 0.0008], ["Ta", "4i", 0.0846, 0, 0.2518], ["Ta", "4i", 0.2473, 0, 0.734], ["Ta", "4i", 0.424, 0, 0.26], ["O", "2a", 0, 0, 0], ["O", "2d", 0, 0.5, 0.5], ["O", "4i", 0.1656, 0, 0.4963], ["O", "4i", 0.3248, 0, 0.0004], ["O", "8j", 0.0091, 0.2406, 0.7673], ["O", "8j", 0.165, 0.2412, 0.233], ["O", "8j", 0.1734, 0.2495, 0.7703]], "relaxed_in": "r²SCAN", "starting_structure": "a calculated one from the Materials Project"}, "values": {"host_band_gap_eV": 3.79, "stable_charges": null, "transition_levels": [{"charges": "+3/+2", "above_valence_band_eV": null, "below_conduction_band_eV": null}, {"charges": "+2/0", "above_valence_band_eV": null, "below_conduction_band_eV": null}, {"charges": "0/-1", "above_valence_band_eV": null, "below_conduction_band_eV": null}], "formation_energy_with_fermi_level_at_valence_band_top_eV": {"+3": null, "+2": -0.33, "+1": null, "0": 2.59, "-1": 4.19}, "formation_energy_with_fermi_level_in_mid_gap_eV": 2.3, "growth_for_these_energies": {"favours_the_defect": "most", "chemical_potentials_from_elements_at_0_K_eV": {"N": -1.03, "O": -3.62}, "in_equilibrium_with": ["the phases into which the crystal would decompose, in its place", "N₂ gas at 1000 K and 1 bar", "solid LaTa₇O₁₉ from the Materials Project", "solid LaTaO₄ from the Materials Project", "solid TaON from the Materials Project"]}, "unpaired_electrons": {"+3": null, "+2": 1, "0": 1, "-1": 0}, "capture_of_a_carrier": {"charge_before": 0, "captures": "electron", "zero_phonon_line_eV": 2.19, "relaxation_energy_eV": 1.15, "mean_phonon_energy_meV": 60, "huang_rhys_factor": 19.1, "classical_barrier_to_nonradiative_capture_eV": 0.24, "emission_peak_if_radiative_eV": 1.04, "emission_width_at_300_K_eV": 0.68}}, "ground_state": {"method": "r²SCAN", "program": "our DFT code", "energy_above_hull_meV_per_atom": 16, "magnetic_order": "none"}, "notes_on_the_results": {"notes": ["Charges from +3 to −1 were calculated, in a supercell of 78 atoms whose images lie 9.7 Å apart. There, at one mean-value k-point, away from Γ, VASP relaxed 22 defect structures with PBEsol, and then, with r²SCAN, the best at each charge that the defect held. A relaxation stops, often at its first step in the second functional, once it is predicted to gain under 4 meV more in the first or 8 meV in the second, and that gain is counted. One that runs out of steps may have up to 50 meV left. The size correction (after Kumagai and Oba) uses a static permittivity of 58 to 131 by axis. Of three sites it is on the one that is lowest at a charge of −1, by 0.11 and 0.15 eV in PBEsol. Its other charges were started only there, and on another site its levels may differ. Of the seven sites that O has, only three were calculated.", "Aligned by the mean electrostatic potential, HSE06's valence-band top lies 0.70 eV below r²SCAN's, and its conduction-band bottom 0.26 eV above r²SCAN's, whose gap is 2.83 eV with the supercell's settings. These values leave out spin–orbit coupling, which narrows the ground state's gap by 0.05 eV. Unless it is said below, a deep level stays put while those edges move, so its depth changes by that edge's shift.", "The formation energies and levels are from single points in our DFT code with r²SCAN, at the same k-point, on the structures that VASP relaxed: the perfect cell's and the defect's at charges of +3, +2, +1, 0 and −1. The elements' energies are our DFT code's too, as the chemical potentials are. The structures, the spins, the orbitals that decide which states count and the relaxation that follows a capture are VASP's. So are r²SCAN's own gap and band edges above.", "A charge between +2 and 0 may be stable too.", "At a charge of −1, it has 2 Ta at 1.90 Å and 1 La at 2.57 Å, where O had 2 Ta at 1.93 to 1.98 Å and 1 La at 2.65 Å. At a charge of 0, with one unpaired electron and 63% of the atoms' spin on one N, it has 2 Ta at 2.00 Å and 1 La at 2.63 Å, where O had 2 Ta at 1.93 to 1.98 Å and 1 La at 2.65 Å. At a charge of +2, with one unpaired electron and 79% of the atoms' spin on one N and one O, it has 1 O at 1.36 Å, 2 Ta at 2.09 to 2.12 Å and 1 La at 2.85 Å, where O had 2 Ta at 1.93 to 1.98 Å and 1 La at 2.65 Å, and lies 0.4 Å off the site, and one O atom has moved 1.3 Å towards the defect's site. At a charge of +3, it has 1 O at 1.27 Å and 1 Ta at 2.13 Å, where O had 2 Ta at 1.93 to 1.98 Å and 1 La at 2.65 Å (of which 1 La is now 3.01 Å away and 1 Ta is now 2.19 Å away), and lies 0.5 Å off the site, and one O atom has moved 1.5 Å towards the defect's site.", "These energies put the crystal 8 meV per atom above its competing phases of other formulas, which is within the functional's error, so it is taken as level with them, which narrows the chemical potentials' range or fixes them.", "At a charge of 0 the defect can capture an electron from the conduction-band bottom, which frees 2.19 eV. The atoms then move, by 2.5 amu^½ Å in mass-weighted distance, and give 1.15 eV to phonons, so the emission peaks at 1.04 eV. Of that relaxation, 0.36 eV is the correction for the cell's size, mostly for the ions' polarisation beyond it. The motion and its forces are only those within the cell. By the forces that set off that motion, the phonons' mean energy is 60 meV, and so the Huang–Rhys factor is 19. That makes the band 0.62 eV wide at half its height in the cold, and 0.68 eV at 300 K. The two states' parabolas cross 0.24 eV up, which is the classical barrier to capture without light. Any error in HSE06's gap passes into these energies. Stiff modes rule the phonons' mean energy, so the Huang–Rhys factor is a lower bound. In our tests in GaN, this method's emission peaks were 0.15 to 0.9 eV too low.", "N₂ and O₂ are taken as no richer than at 1000 K and 1 bar, and all else is at 0 K. With the Fermi level near enough to the valence-band top its energy is below zero, so it would form until it had pushed the Fermi level back.", "With two or more holes, this defect may have a lower structure than the search found, since the atoms around it can then bond or move in more ways than were tried. So the values that this is likeliest to change aren't given, and the others are for the structures that were found.", "The remaining notes are on the crystal's structure and ground state.", "The crystal lies 16 meV per atom above another structure of this formula, one built by analogy with a form of PrTa₃O₉, in space group P2_1/m.", "Another structure of this formula, a measured one (COD 1540895) in space group Pnma, lies 12 meV per atom below the crystal."]}, "run_times": {"this_property": ["Our DFT code, r²SCAN single point (26 atoms, 36 k-points): 16 s on 4 vCPUs (AMD EPYC).", "Our DFT code, HSE06 single point with band energies (26 atoms, 36 k-points, bands at 4 k-points): 4.8 min on 16 vCPUs (AMD EPYC).", "Our DFT code, r²SCAN single point with band energies (26 atoms, 72 k-points, bands at 4 k-points): 10 s on 16 vCPUs (AMD EPYC).", "Our DFT code, r²SCAN DFPT Γ-point phonons, permittivity and Born charges with their ground state (26 atoms, 36 k-points, further k-points of its own for the field's response): 1.9 min on 16 vCPUs (AMD EPYC).", "Our DFT code, r²SCAN DFPT Γ-point phonons with their ground state (26 atoms, 108 k-points): 2.4 min on 16 vCPUs (AMD EPYC).", "pydefect, finite-size charge corrections, 26 runs: 2 to 3 s each on 4 vCPUs, summing to 59 s.", "Our DFT code, r²SCAN single point, 6 runs (78 atoms, 1 k-point): from 21 s to 80 s (spin-polarised, charged cell) on 4 vCPUs (Intel Xeon), summing to 4.9 min.", "Its runs, timed or not, include those on the perfect crystal, and any on an element, but not those behind its hull of competing phases."]}}